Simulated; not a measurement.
{"title": "an adsorbed Ni atom taking Cl from the terrace, and leaving as NiCl, on NiAl(110) with 1 Cl on the cell's terrace", "sort": "a metal adatom's uptake of a ligand, and its desorption", "process": "chemical etching, by neutral molecules or atoms in a vacuum, with no ions, light or solvent", "equation": "*Ni + *Cl → NiCl(g)", "notation": "A star marks an atom or group that is bound to the metal, and (g) one molecule in the gas. The adatom is written with every ligand that touches it, whether or not that also touches the terrace.", "surface": "NiAl(110), with one Ni adatom as *Ni, and 1 further Cl on the terrace in each cell (1.1 per nm²). A learned potential relaxed 240 arrangements, and DFT 3 of the lowest that have just those ligands on the adatom, a further Cl near it and a whole terrace. The lowest that kept those ligands and the terrace in DFT is used, and another form may be lower.", "series": [{"series": "A metal's adatom takes a ligand from the terrace and desorbs (the element that it takes: Cl; the atoms of that element that it already has: 0; its other ligands, which are O atoms: 0; the atoms of that element on the cell's terrace: 1)", "what_changes": "the metal and its face", "here": "Ni on NiAl(110)"}, {"series": "A metal's adatom takes a ligand from the terrace and desorbs (the metal and its face: Ni on NiAl(110); the atoms of that element that it already has: 0; its other ligands, which are O atoms: 0; the atoms of that element on the cell's terrace: 1)", "what_changes": "the element that it takes", "here": "Cl"}, {"series": "A metal's adatom takes a ligand from the terrace and desorbs (the metal and its face: Ni on NiAl(110); the element that it takes: Cl; its other ligands, which are O atoms: 0; the atoms of that element on the cell's terrace: 1)", "what_changes": "the atoms of that element that it already has", "here": 0}], "method": {"slab": "The slab was cut from the bulk crystal, with 4 atomic layers. The lowest 2 are held at the bulk's places. For this record DFT relaxed all but the 32 held atoms of the slab's 66 (Al₃₂Ni₃₃Cl), in a periodic cell of 11.43 by 9.90 Å at 125° (0.92 nm²) that is 22.5 Å high.", "dft": "Plane-wave PAW DFT, with a cutoff of 510 eV (around which the plane waves fade out), a 3×3 mesh of k-points centred on Γ, Gaussian smearing of 0.2 eV and a dipole correction. Each gas is one molecule in a box, at the same cutoff. Structures were converged on r²SCAN+rVV10's own forces, to 0.03 eV/Å unless a doubt says otherwise, by our optimiser, in which a learned potential only chooses the next point. Each energy is then a single point with a search for lower electronic states, magnetic ones included. The values in rev-vdW-DF2 and RPBE are such single points on r²SCAN+rVV10's structures, and not those methods' own minima or saddles. RPBE has no dispersion term, so can put a state that dispersion binds, as it does a large adsorbed molecule, far too high.", "search": "Paths were searched with the potential PET-MAD (PET-MAD-S 1.6, learned from r²SCAN without spin), with D3(BJ) added. From 2 choices of reacting atoms it relaxed 95 poses with the bonds half made, tried to climb from 1 of them to saddles, and drove the bonds from 10 other starts, and found 11 paths, repeats included. The choices were of these sorts: with Cl pulled along the terrace; with Cl pulled off the terrace. 5 of the lowest paths were then tried in DFT. The record gives the lowest, preferring those without side reactions. Each saddle has a negative curvature in DFT, and was followed down on both sides. A lower path, or another reaction altogether, may exist. Beside those counts, a second search from 21 new starts, with another learned potential, offered DFT two further paths.", "zero_point_terms": "They are harmonic, from the vibrations of 16 atoms at and around the reacting bonds, with all the others held.", "warnings": "The optimiser's points go through the program's interface for dynamics, which can warn of a trajectory's energy whenever the search jumps to an unrelated structure. A real change of electronic state at a given structure shows against its single point, and is then listed as a doubt."}, "known_errors": ["This sort of step hasn't been checked against measurements. In a related check of 14 measured bonds of H, O, Cl and I atoms to metals, r²SCAN+rVV10 overbound by a mean 12% (28% in the four with a halogen), where RPBE erred by 5%.", "In 25 such steps whose site and path were searched again, from other seeds and harder, the barrier moved by a mean 0.09 eV (16%). It fell by 0.1 to 0.2 eV in four, and rose by 0.1 to 0.5 eV in six. ", "Energies are electronic ones, extrapolated to no smearing, with no zero-point, thermal or entropy terms and no spin–orbit coupling. They hold for this slab and coverage, and the slab's size wasn't varied for this case.", "The adatom stands for one that a step edge, an ion or earlier etching has supplied, and the cost of making it isn't included. Real metals often etch through a thicker reacted layer, or as dimers and trimers, which weren't calculated."], "doubts": ["The leaving molecule has an open shell, for which semilocal DFT without spin–orbit coupling is less sure. That bears only on the energies to the gas.", "Some of these results are doubtful; see the notes after them."], "reacting_bonds": {"mechanism_searched": "The adatom binds one more Cl, which may also stay bound to the terrace. The path ends at the adsorbed NiCl, if that has a minimum, and the desorption is then given only as an energy.", "bonds_to_form": ["Ni65–Cl66"], "bonds_free_to_break_or_stay": ["Ni52–Cl66", "Ni54–Cl66"]}, "outcome": "One saddle was found on the path. The step's largest rise is from the path's end to the products apart. At the path's end the new ligand is on 1 terrace atom.", "values": [{"quantity": "barrier", "definition": "The energy of the saddle less that of the surface before the step.", "eV": {"r²SCAN+rVV10": 0.06, "rev-vdW-DF2": 0.01, "RPBE": -0.05}, "agreement": "The slab's 2 methods with dispersion span 0.05 eV. RPBE, without dispersion, has the opposite sign to r²SCAN+rVV10.", "zero_point_term_to_add_eV": {"r²SCAN+rVV10": -0.01}}, {"quantity": "reverse barrier", "definition": "The energy of the saddle less that of the path's end.", "eV": {"r²SCAN+rVV10": 0.49, "rev-vdW-DF2": 0.46, "RPBE": 0.52}, "agreement": "The slab's 2 methods with dispersion span 0.03 eV, or 6% of r²SCAN+rVV10's value.", "zero_point_term_to_add_eV": {"r²SCAN+rVV10": -0.01}}, {"quantity": "largest rise", "definition": "Each method's own largest rise from one state to a later one, between the reactants and the products, among the states that it calculated. In r²SCAN+rVV10 it's from the path's end to the products apart.", "eV": {"r²SCAN+rVV10": 3.57, "rev-vdW-DF2": 3.64, "RPBE": 2.75}, "agreement": "The slab's 2 methods with dispersion span 0.07 eV, or 2% of r²SCAN+rVV10's value.", "zero_point_term_to_add_eV": {"r²SCAN+rVV10": -0.04}}, {"quantity": "reaction energy", "definition": "The energy of the products apart less that of the surface before the step. It's negative where the step releases energy. The surface after was relaxed from this path's end, and may not be in its lowest form.", "eV": {"r²SCAN+rVV10": 3.13, "rev-vdW-DF2": 3.19, "RPBE": 2.18}, "agreement": "The slab's 2 methods with dispersion agree on the sign, and span 0.06 eV, or 2% of r²SCAN+rVV10's value. RPBE, without dispersion, has the same sign as r²SCAN+rVV10.", "zero_point_term_to_add_eV": {"r²SCAN+rVV10": -0.04}}, {"quantity": "reaction energy before anything leaves", "definition": "The energy of the path's end less that of the surface before the step. The path's end may not be the adsorbed product's lowest form.", "eV": {"r²SCAN+rVV10": -0.44, "rev-vdW-DF2": -0.45, "RPBE": -0.58}, "agreement": "The slab's 2 methods with dispersion agree on the sign, and span 0.01 eV, or 2% of r²SCAN+rVV10's value. RPBE, without dispersion, has the same sign as r²SCAN+rVV10.", "zero_point_term_to_add_eV": {"r²SCAN+rVV10": 0.0}}, {"quantity": "desorption energy of what leaves", "definition": "The energy of the products apart less that of the path's end. It includes the surface's relaxation afterwards, and no barrier to it was searched for. The path's end may not be the adsorbed product's lowest form.", "eV": {"r²SCAN+rVV10": 3.57, "rev-vdW-DF2": 3.64, "RPBE": 2.75}, "agreement": "The slab's 2 methods with dispersion agree on the sign, and span 0.07 eV, or 2% of r²SCAN+rVV10's value. RPBE, without dispersion, has the same sign as r²SCAN+rVV10.", "zero_point_term_to_add_eV": {"r²SCAN+rVV10": -0.04}}], "rate_constants": {"about": "log₁₀ of rates in s⁻¹ over one saddle at one site, by harmonic transition-state theory. Each takes its method's energies, and r²SCAN+rVV10's quantum vibrations of the atoms that the zero-point terms cover, with those under 50 cm⁻¹ raised to that. The spread is that of the methods with dispersion. It isn't the whole error, since tunnelling, other paths, anharmonic motion and the other atoms' entropy are left out. None is given where a barrier is too low for the theory, or from a molecule that the method binds by under 3kT. They haven't been checked against measurements, and aren't rates of growth or etching.", "tables": [{"of": "From the surface before the step over the saddle. The products lie above this saddle, so the whole step can be far slower.", "rates": [{"celsius": 25, "log10_per_second": {"r²SCAN+rVV10": 11.9, "rev-vdW-DF2": null, "RPBE": null}}]}, {"of": "Backwards from the path's end over the saddle.", "rates": [{"celsius": 25, "log10_per_second": {"r²SCAN+rVV10": 4.4, "rev-vdW-DF2": 4.9, "RPBE": 3.9}, "spread_in_decades": 0.5}, {"celsius": 250, "log10_per_second": {"r²SCAN+rVV10": 8.0, "rev-vdW-DF2": 8.3, "RPBE": 7.7}, "spread_in_decades": 0.3}, {"celsius": 600, "log10_per_second": {"r²SCAN+rVV10": 9.9, "rev-vdW-DF2": 10.1, "RPBE": 9.7}, "spread_in_decades": 0.2}]}]}, "notes": ["A separate search found no form of the adsorbed product that lies more than 0.05 eV below the path's end in r²SCAN+rVV10."], "states": {"about": "All of these are r²SCAN+rVV10's, unless a key names another method. An atom's number is its place in the cell, and a bonded neighbour is any atom within about 1.3 times the sum of the covalent radii, which at a saddle can be a mere contact. Energies count from the surface before the step, with any arriving gas far away. An imaginary wavenumber is from DFT's curvature along a direction that the optimiser's model gave, so its size is a lower limit. Atoms' moments are Hirshfeld's. Where a molecule has no bound empty level, its LUMO is a state of its box. A d band's centre is taken from 10 eV below the Fermi level to 5 eV above. The dipole is the whole cell's, and is positive where its positive end is on top.", "in_order": [{"state": "the surface before the step", "is": "a minimum", "energy_eV": 0.0, "lengths_Å": {"Ni65–Cl66": 3.56, "Ni52–Cl66": 2.45, "Ni54–Cl66": 2.44}, "bonded_neighbours_Å": {"Ni52": "Al42 2.40, Al44 2.42, Al58 2.44, Al63 2.52, Al60 2.52, Al57 2.63, Cl66 2.45", "Ni54": "Al46 2.40, Al44 2.41, Al62 2.45, Al59 2.52, Al60 2.52, Al57 2.62, Cl66 2.44", "Ni65": "Ni51 2.30, Ni49 2.30, Al64 2.35, Al57 2.44", "Cl66": "Al57 2.33, Ni54 2.44, Ni52 2.45"}, "bader_charges_e": {"Ni52": -1.43, "Ni54": -1.43, "Ni65": -0.68, "Cl66": -0.73}, "moments_muB": {"cell": 0.73, "Ni52": 0.01, "Ni54": 0.01, "Ni65": 0.38, "Cl66": 0.0}, "work_function_eV": 4.54, "d_band_centres_from_the_fermi_level_eV": {"Ni52": -1.85, "Ni54": -1.85, "Ni65": -1.16}, "dipole_e_Å": 0.25}, {"state": "the path's start", "is": "a minimum", "energy_eV": 0.0, "lengths_Å": {"Ni65–Cl66": 3.57, "Ni52–Cl66": 2.45, "Ni54–Cl66": 2.43}}, {"state": "the saddle", "is": "a saddle", "energy_eV": 0.06, "lengths_Å": {"Ni65–Cl66": 2.98, "Ni52–Cl66": 2.57, "Ni54–Cl66": 3.28}, "angles_deg": {"Ni52–Cl66–Ni65": 109, "Ni54–Cl66–Ni65": 96}, "imaginary_wavenumber_per_cm": 77, "bonded_neighbours_Å": {"Ni52": "Al42 2.42, Al44 2.43, Al58 2.46, Al63 2.51, Al60 2.51, Al57 2.55, Cl66 2.57", "Ni54": "Al46 2.33, Al44 2.38, Al62 2.42, Al59 2.47, Al60 2.52, Al57 2.58, Ni38 2.74, Ni39 2.77", "Ni65": "Ni49 2.29, Ni51 2.31, Al64 2.38, Al57 2.42", "Cl66": "Al57 2.29, Ni52 2.57"}, "bader_charges_e": {"Ni52": -1.45, "Ni54": -1.78, "Ni65": -0.61, "Cl66": -0.76}, "moments_muB": {"cell": 0.69, "Ni52": 0.02, "Ni54": 0.01, "Ni65": 0.37, "Cl66": 0.0}, "work_function_eV": 4.72, "dipole_e_Å": 0.16}, {"state": "the path's end", "is": "a minimum", "energy_eV": -0.44, "lengths_Å": {"Ni65–Cl66": 2.17, "Ni52–Cl66": 3.81, "Ni54–Cl66": 3.82}, "bonded_neighbours_Å": {"Ni52": "Al42 2.37, Al44 2.37, Al58 2.46, Al63 2.48, Al60 2.48, Al57 2.49, Ni36 2.74", "Ni54": "Al46 2.37, Al44 2.37, Al62 2.46, Al59 2.48, Al60 2.48, Al57 2.49, Ni38 2.74", "Ni65": "Cl66 2.17, Ni49 2.31, Ni51 2.31, Al64 2.41, Al57 2.42", "Cl66": "Ni65 2.17, Al57 2.39"}, "bader_charges_e": {"Ni52": -1.85, "Ni54": -1.85, "Ni65": -0.5, "Cl66": -0.7}, "work_function_eV": 5.01, "dipole_e_Å": 0.01}, {"state": "the surface after the step", "is": "a minimum", "bonded_neighbours_Å": {"Ni52": "Al42 2.38, Al44 2.38, Al58 2.48, Al60 2.48, Al63 2.48, Al57 2.48", "Ni54": "Al46 2.38, Al44 2.38, Al60 2.48, Al62 2.48, Al59 2.48, Al57 2.48"}, "bader_charges_e": {"Ni52": -1.81, "Ni54": -1.81}, "work_function_eV": 4.87, "dipole_e_Å": 0.08}, {"state": "the leaving gas", "is": "a molecule of NiCl", "lengths_Å": {"Ni65–Cl66": 2.04}, "bonded_neighbours_Å": {"Ni65": "Cl66 2.04", "Cl66": "Ni65 2.04"}, "bader_charges_e": {"Ni65": 0.54, "Cl66": -0.54}, "moments_muB": {"molecule": 1.0, "Ni65": 0.98}, "homo_lumo_gap_eV": {"r²SCAN+rVV10": 1.21}}]}, "structures": {"about": "Positions in Å of the reacting groups and the atoms that hold them, with the vacuum along +z. The minima and saddles are r²SCAN+rVV10's. The slab is periodic in its plane, so two bonded atoms may be printed a cell apart.", "the path's start": "Ni36 8.58 -2.04 10.07; Ni38 11.42 -2.04 10.08; Ni39 11.42 1.98 10.02; Al42 7.15 -0.01 10.05; Al44 10.00 -0.03 10.03; Al46 12.85 -0.01 10.05; Ni49 8.34 -4.04 11.97; Ni51 11.66 -4.05 11.97; Ni52 8.58 0.00 11.98; Ni54 11.43 -0.01 11.98; Al57 10.00 -2.20 12.13; Al58 7.17 1.99 12.15; Al59 12.93 -2.02 12.11; Al60 10.00 2.08 12.06; Al62 12.83 1.99 12.15; Al63 7.07 -2.01 12.11; Al64 10.00 -6.06 12.13; Ni65 10.00 -4.19 13.55; Cl66 10.01 -0.63 13.86", "the saddle": "Ni36 8.58 -2.05 10.08; Ni38 11.44 -2.04 10.05; Ni39 11.42 1.99 10.00; Al42 7.16 -0.02 10.06; Al44 9.99 -0.03 10.06; Al46 12.87 -0.01 10.01; Ni49 8.34 -4.06 11.93; Ni51 11.66 -4.06 11.98; Ni52 8.57 -0.05 12.02; Ni54 11.50 -0.03 11.90; Al57 10.04 -2.14 12.14; Al58 7.18 1.97 12.15; Al59 12.93 -2.02 12.14; Al60 10.01 2.00 12.10; Al62 12.83 1.99 12.16; Al63 7.04 -2.04 12.09; Al64 10.00 -6.04 12.17; Ni65 9.96 -4.10 13.55; Cl66 9.43 -1.22 14.14", "the path's end": "Ni36 8.59 -2.03 10.06; Ni38 11.42 -2.03 10.06; Ni39 11.42 2.01 10.00; Al42 7.14 0.00 10.02; Al44 10.00 -0.01 10.03; Al46 12.86 0.00 10.02; Ni49 8.35 -4.03 11.96; Ni51 11.65 -4.03 11.96; Ni52 8.56 -0.01 11.92; Ni54 11.44 -0.01 11.92; Al57 10.00 -2.01 12.30; Al58 7.18 2.00 12.14; Al59 12.92 -1.99 12.12; Al60 10.00 2.00 12.13; Al62 12.83 2.01 12.14; Al63 7.08 -1.99 12.12; Al64 10.00 -6.03 12.18; Ni65 10.00 -4.07 13.57; Cl66 10.00 -2.21 14.68"}, "notes_on_the_results": {"doubts": ["Another form of this site took a further ligand with no barrier as DFT relaxed it, and ended 0.24 eV below the one that is used."]}, "run_times": ["search for an adatom's site with the learned potential PET-MAD and D3(BJ), 2 runs (66 atoms): 299 to 416 s each on 16 vCPUs (AMD EPYC).", "r²SCAN+rVV10 relaxation, with the learned potential PET-MAD choosing the steps, 8 runs (64 to 66 atoms): 55 to 677 s each on 16 vCPUs (AMD EPYC, Intel Xeon).", "r²SCAN+rVV10 single point, with a search for lower electronic states, 11 runs (64 to 66 atoms): 280 to 721 s each on 16 vCPUs (AMD EPYC, Intel Xeon).", "r²SCAN+rVV10 relaxations of a molecule in the DFT code, from several shapes and spins (2 atoms): 1,145 s on 8 vCPUs (AMD EPYC).", "search for the step's paths with the learned potential PET-MAD and D3(BJ) (66 atoms): 1,254 s on 16 vCPUs (AMD EPYC).", "starts for a second search with the learned potential PET-MAD and D3(BJ) (66 atoms): 170 s on 8 vCPUs (AMD EPYC).", "searches for saddles and their ends with a learned potential, and not DFT (66 atoms): 13 s on one shared H100.", "single points on a second search's paths with the learned potential PET-MAD and D3(BJ) (66 atoms): 50 s on 4 vCPUs (AMD EPYC).", "r²SCAN+rVV10 search for saddles and their ends in the DFT code, with the learned potential PET-MAD choosing the steps (66 atoms): 4,335 s on 16 vCPUs (Intel Xeon).", "r²SCAN+rVV10 relaxation of a molecule in the DFT code, with the learned potential PET-MAD choosing the steps, 2 runs (2 atoms): 84 to 177 s each on 8 vCPUs (AMD EPYC).", "r²SCAN+rVV10 single point of a molecule in the DFT code, with a search for lower electronic states, 2 runs (2 atoms): 68 to 76 s each on 8 vCPUs (AMD EPYC).", "rev-vdW-DF2 single point of a molecule in the DFT code, with a search for lower electronic states (2 atoms): 28 s on 8 vCPUs (AMD EPYC).", "RPBE single point of a molecule in the DFT code, with a search for lower electronic states (2 atoms): 19 s on 8 vCPUs (AMD EPYC).", "rev-vdW-DF2 single point, with a search for lower electronic states, 2 runs (66 atoms): 101 to 228 s each on 16 vCPUs (AMD EPYC, Intel Xeon).", "RPBE single point, with a search for lower electronic states, 2 runs (66 atoms): 102 to 119 s each on 16 vCPUs (AMD EPYC).", "rev-vdW-DF2 single points on 3 structures in the DFT code, with a search for lower electronic states (66 atoms): 333 s on 16 vCPUs (AMD EPYC).", "RPBE single points on 3 structures in the DFT code, with a search for lower electronic states (66 atoms): 524 s on 16 vCPUs (AMD EPYC).", "r²SCAN+rVV10 force constants by finite differences in the DFT code, 4 runs (64 to 66 atoms): 1,025 to 2,566 s each on 16 vCPUs (AMD EPYC).", "r²SCAN+rVV10 force constants by finite differences in the DFT code (2 atoms): 118 s on 8 vCPUs (AMD EPYC)."]}